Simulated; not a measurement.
{"step": "Co(CO)2(NO)* → Co(CO)2* + NO*", "face": "CoSi₂(110)", "about": "Part of a network of reactions for the thermal atomic layer deposition of CoSi2 on itself. The slab was cut from the crystal at rev-vdW-DF2's lattice (a = 5.349 Å), and is 7.6 Å thick, with its lowest 60% of atoms held and Co and Si outermost. In rev-vdW-DF2 its surface energy is 16% above that of the lowest face that was tried, (111), at chemical potentials midway between those of the film's equilibria with its two neighbouring solids. In rev-vdW-DF2's tests of this slab with Cl, CO and an adatom, a finer k-mesh than the energies' moved an energy of adsorption by up to 0.03 eV (1.8%), a wider cell (where the site was the same) by 0.02 eV (1.3%), and more held layers by 0.03 eV (1.8%), where the percentages are of those energies' mean size.", "method": "Plane-wave PAW DFT in our DFT code. rev-vdW-DF2 made the structures and vibrations, from starts that learned potentials proposed, and r²SCAN+rVV10, optB88-vdW and RPBE are single points on those structures. optB88-vdW is close kin to rev-vdW-DF2, so their agreement shows little, and RPBE has no dispersion, so it binds large fragments too weakly. A star marks what is adsorbed. Each fragment is alone in its cell on a clean face, where a film that grows is crowded and rough. Energies are electronic, with no zero-point energy unless they say so. The slab is Co30Si60, with its lowest 54 atoms held, in a cell of 1.21 nm² by 25 Å, with a dipole correction. Its k-mesh is 2×2 shifted for structures and 3×3 shifted for energies, which are extrapolated from a Gaussian smearing of 0.2 eV. Each energy had a search for lower electronic states. rev-vdW-DF2's also tested for a magnet, and the other methods have spin only where it found one. Wavenumbers are with the slab held still, so by the reduced mass the stretch of a bond to one of its atoms is too low, by up to about half where that atom is much the lighter. Reactants and products are each at their lowest found, and apart, from runs that aren't among those timed here. Atoms count as bonded within 1.22 times the sum of their covalent radii plus 0.1 Å, and hollows of different stacking aren't told apart.", "search": "The learned potential PET-MAD began 18 scans and 40 guesses with the bonds half made, and refined the lowest, which it also tried at 24 other places. Another learned potential climbed from 32 copies of the lowest tops. DFT tried 4 of the lowest paths, and a lower one may exist. Moves between sites and conformers are taken to be faster than the step. One calculator jumped between all these structures, which is the likely cause of any warning on its trajectory's energy.", "known_errors": ["Against 15 barriers of small molecules on Ru, Rh, Ir and NiAl, derived from measurements (three are those of functionals that match molecular beams, one of them RPBE), the mean absolute error was 0.41 eV (46% of the mean size) in rev-vdW-DF2, 0.50 (55%) in r²SCAN+rVV10, 0.35 (39%) in optB88-vdW and 0.16 (18%) in RPBE. On average rev-vdW-DF2 put the 7 from the gas 0.56 eV (77%) too low, the 5 splittings on the surface 0.29 eV (31%) too low and the 3 recombinations 0.28 eV (22%) too high. In rev-vdW-DF2, 29 differences between them of over 0.2 eV (0.87 on average) were 58% off, and 86% had the right sign. So rev-vdW-DF2 missed our pass mark (0.2 eV and 25%, with differences under 50% off and 85% right in sign). RPBE met it. Trends between faces are barely tested. No measured case had a halogen, a precursor or a large ligand, or was on Mo or a silicide.", "In all 26 whole reactions that were checked against tabulated enthalpies (of metal halides, carbonyls and RuO₄), all four methods put the way from the gaseous precursor to the film too far uphill, by a mean 1.6 to 1.9 eV a molecule (47% to 57% of the mean size). Their spread doesn't show this error, and how it's shared among the steps is unknown.", "A random 162 steps were searched again on PET-MAD alone, about three times as hard and from another seed. In rev-vdW-DF2 its top was over 0.1 eV lower (about 14% of a typical barrier) in 24, and that much higher in 11. Only 10 of the lower ones were converged saddles that lead to the products, and those were at most 0.5 eV lower.", "As a test of the program alone, VASP made r²SCAN+rVV10 single points on the same structures for 1099 steps of smaller fragments without spin. Its barriers differed from our DFT code's by a mean 0.004 eV (0.6% of their mean size), and by at most 0.03."], "outcome": "The top is a saddle that was converged on DFT's forces, with a negative curvature along its mode. DFT relaxations from its two sides gave the structures before and after it. Those could stop at 0.05 eV/Å, so either may be a shelf and no true minimum.", "top_above_the_reactants_eV": {"rev-vdW-DF2": 0.59, "r²SCAN+rVV10": 0.72, "optB88-vdW": 0.63, "RPBE": 0.18, "range": "0.54 eV, 102% of their mean size (0.13 eV without RPBE)"}, "reaction_energy_eV": {"rev-vdW-DF2": -0.04, "r²SCAN+rVV10": -0.02, "optB88-vdW": -0.02, "RPBE": -0.55, "range": "0.53 eV, 337% of their mean size (0.02 eV without RPBE)", "signs": "too near zero to tell"}, "rates": {"about": "By transition-state theory, at kT/h over the highest in free energy of the top and the two sides, with no tunnelling, diffusion or count of equivalent paths. Where two fragments meet, a constant is per site, and is to be multiplied by both coverages. The adsorbate's atoms vibrate harmonically on a rigid slab, with imaginary modes and those under 50 cm⁻¹ raised to that, which understates the entropy of what is loosely bound.", "°C": [200, 300, 400], "forward": {"rev-vdW-DF2_zero_point_change_to_the_top_eV": 0.01, "rev-vdW-DF2_prefactor_over_the_top_at_300_°C_per_s": "5.6e+13", "log10_rate_constant_per_s": {"rev-vdW-DF2": [7.3, 8.5, 9.3], "r²SCAN+rVV10": [6.0, 7.4, 8.3], "optB88-vdW": [6.9, 8.2, 9.0], "RPBE": [11.7, 12.1, 12.4], "range": [5.7, 4.7, 4.1], "range_without_RPBE": [1.3, 1.1, 1.0]}}, "backward": {"rev-vdW-DF2_zero_point_change_to_the_top_eV": -0.02, "rev-vdW-DF2_prefactor_over_the_top_at_300_°C_per_s": "2.8e+12", "log10_rate_constant_per_s": {"rev-vdW-DF2": [6.0, 7.1, 7.9], "r²SCAN+rVV10": [4.8, 6.1, 7.1], "optB88-vdW": [5.8, 7.0, 7.8], "RPBE": [4.9, 6.2, 7.2], "range": [1.2, 1.0, 0.8], "range_without_RPBE": [1.2, 1.0, 0.8]}}}, "in_rev-vdW-DF2": {"apart": {"Co(CO)2(NO)*": "Co to 1 Co and 2 Si; C to 1 Co; N to 1 Si; O to 1 Si", "Co(CO)2*": "Co to 2 Co and 2 Si", "NO*": "N to 1 Co"}, "along_the_path": {"before": {"eV_against_the_top_on_the_structures_mesh": -0.11, "parting_Co1–N6_Å": 1.9, "bonded": "Co to 1 Co and 2 Si; N to 1 Co"}, "top": {"eV_against_the_top_on_the_structures_mesh": 0.0, "parting_Co1–N6_Å": 2.38, "bonded": "Co to 1 Co and 2 Si; N to 1 Co"}, "after": {"eV_against_the_top_on_the_structures_mesh": -0.22, "parting_Co1–N6_Å": 3.29, "bonded": "Co to 2 Si; N to 1 Co"}}, "at_the_top": {"bonds_to_the_slab_Å": {"Co1–Si(s)": [2.33, 2.44], "Co1–Co(s)": [2.73], "N6–Co(s)": [1.71]}, "own_bonds_Å": {"Co1–C2": 1.73, "C2–O3": 1.16, "Co1–C4": 1.8, "C4–O5": 1.15, "N6–O7": 1.17}, "bader_charge_e": -0.44, "bader_charges_e": {"Co1": 0.3, "C2": 0.91, "O3": -1.1, "C4": 0.89, "O5": -1.1, "N6": 0.02, "O7": -0.36}, "work_function_eV": {"clean": 5.09, "with_it": 5.32}, "d_band_centre_of_the_bonded_atoms_when_clean_eV": -1.17, "largest_move_of_a_slab_atom_Å": 0.31, "wavenumbers_cm-1": "135i 37 53 59 68 91 99 112 158 285 368 382 411 428 468 470 520 551 1702 1978 2007", "structure_Å": "Co1 0.00 0.00 1.48; C2 0.50 -1.31 2.50; O3 0.81 -2.15 3.23; C4 -1.08 0.86 2.64; O5 -1.71 1.31 3.49; N6 1.85 1.41 2.00; O7 2.03 1.70 3.12; Co(s) 2.01 1.43 0.30; Si(s) -1.06 -1.63 0.01; Si(s) 1.50 -0.85 -0.07"}}, "run_times": ["a search for a fragment's poses with the learned potential PET-MAD (97 atoms): 1,138 s on 16 vCPUs (Intel Xeon).", "a search for a step's saddles with the learned potential PET-MAD (97 atoms): 2,537 s on 16 vCPUs (AMD EPYC).", "rev-vdW-DF2 search for a saddle and its ends in our DFT code, with the learned potential PET-MAD choosing the steps, 2 runs (97 atoms): 640 to 1,471 s each on 16 vCPUs (AMD EPYC, Intel Xeon).", "rev-vdW-DF2 relaxation of a slab in our DFT code (90 atoms): 25 s on 16 vCPUs (AMD EPYC).", "rev-vdW-DF2 single point on a slab in our DFT code, with a search for lower electronic states, 3 runs (90 to 97 atoms): 59 to 470 s each on 16 vCPUs (AMD EPYC, Intel Xeon).", "r²SCAN+rVV10 single point on a slab in our DFT code, with a search for lower electronic states, 2 runs (90 to 97 atoms): 132 to 308 s each on 16 vCPUs (AMD EPYC, Intel Xeon).", "optB88-vdW single point on a slab in our DFT code, with a search for lower electronic states, 2 runs (90 to 97 atoms): 64 to 154 s each on 16 vCPUs (AMD EPYC, Intel Xeon).", "RPBE single point on a slab in our DFT code, with a search for lower electronic states, 2 runs (90 to 97 atoms): 38 to 65 s each on 16 vCPUs (AMD EPYC).", "searches for saddles and their ends with a learned potential, and not DFT (97 atoms): 48 s on one shared H100.", "rev-vdW-DF2 force constants of an adsorbate by finite differences in our DFT code, 2 runs (97 atoms): 294 to 360 s each on 16 vCPUs (AMD EPYC)."]}